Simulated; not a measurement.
{"material": "Hf₅Ge₃ on CdTe(001)", "family": "metallic compounds on III–V and II–VI semiconductors", "design": {"semiconductor": "CdTe", "face": "(001)", "contact": "Hf5Ge3"}, "name": "Hf₅Ge₃ on CdTe(001)", "semiconductor": "CdTe", "semiconductor_face": "(001)", "contact": "Hf5Ge3", "contact_structure": "Mn₅Si₃ type", "contact_space_group": "P6_3/mcm", "spin": "none, so any magnetic order is left out", "terminating_element": null, "segregated_element": null, "method": "Periodic cells of alternating semiconductor and contact, each with two interfaces and its own orientation of the contact, which takes the strain. The learned potential PET-MAD chose each cell's endings and arrangement. Our DFT code then relaxed all but the semiconductor's middle in r²SCAN (PAW, 480 eV). A barrier joins r²SCAN's Fermi level to the bulk's HSE06 band edges through the electrostatic potential in that middle, with spin–orbit coupling in the valence edge. It and the interface energy are means of the cell's two interfaces. The interface energy is against the bulk semiconductor and the strained contact, whose strain energy is the learned potential's, at the chemical potentials given, which are in the middle of any range that is left free, and against the pure element for any added atoms. That with no reservoir has each cell at the potentials that favour it least, of those that the two crystals allow. A relaxation has settled once its forces are under 0.12 eV/Å and the next step promises under 0.03 eV, or once they are under 0.35 eV/Å and two steps have gained under 0.03 eV.", "check_against_measurements": {"summary": "This method failed its comparison with measurements on such contacts. Against 47 published barriers of cleanly laid contacts on III–V crystals, nearly all pure metals and two on an antimony-covered face, it was 0.30 eV off (root mean square), and 0.19 eV too low on average. The difference between two contacts on one crystal was 0.22 eV off, which is worse than the 0.17 eV of predicting none, though the difference between two semiconductors under one metal did beat that. These compounds, the ordered alloys and interface energies are unchecked. So these values are this method's, and aren't known to be a real contact's.", "properties": {}}, "notes": ["with one cell, the barrier is that of the arrangement found, and another search could give a different one", "every interface is clean and at 0 K; the search lets the outer 3 to 4 Å of each crystal mix, which for a reactive metal can take up most or all of the contact, as that may be only 11 Å thick", "the search is short and can miss the lowest arrangement, and the barriers have no image lowering or band bending", "the k-mesh is shifted to leave out the zone's centre, so states at a band's very edge aren't sampled; a negative barrier means that the Fermi level lies in the band, and its size is rough", "VASP supplied the band edges' small steps from the k-mesh to the true extrema, and the spin–orbit shift", "the comparison with measurements above has no II–VI crystal; in a separate one, electron barriers on ZnS, ZnTe and CdTe were nearly 0.4 eV too low"], "caution": "Some of these results are doubtful; see the notes after them.", "electron_barrier_eV": 0.48, "hole_barrier_eV": 0.77, "hse06_band_gap_eV": 1.24, "interface_energy_J_per_m2": 0.6, "interface_energy_with_no_reservoir_J_per_m2": 1.36, "values_are": "means over the cells", "cells_without_a_result": 0, "barrier_standard_error_eV": 0.14, "barrier_standard_error_is": "from the 0.14 eV by which such a contact's cells usually scatter", "chemical_potentials_against_the_elements_eV": {"Cd": -0.57, "Te": -0.57, "Hf": -0.59, "Ge": -0.98}, "cells": [{"contact_face": "(11-21)", "contact_strains_percent": [-3.7, -4.8], "area_angstrom2": 86.1, "formula": "Cd26Ge18Hf38Te32", "electron_barrier_eV": 0.48, "hole_barrier_eV": 0.77, "interface_energy_J_per_m2": 0.6, "rough_electron_barriers_at_the_semiconductors_upper_and_lower_faces_from_the_field_in_its_middle_eV": [0.39, 0.56], "k_mesh": [4, 4, 1], "largest_force_eV_per_angstrom": 0.097, "relaxation_settled": true, "thickest_mixed_layer_angstrom": 0.0, "contact_atoms": 56, "contact_atoms_over_3.6_angstrom_from_the_semiconductors": 30, "structure_from_the_learned_potential": {"lattice_angstrom": [[9.278, 0.0, 0.0], [0.0, 9.278, 0.0], [-3.688, 0.912, 35.393]], "species": ["Ge", "Ge", "Ge", "Hf", "Hf", "Ge", "Ge", "Ge", "Hf", "Hf", "Hf", "Hf", "Hf", "Hf", "Hf", "Hf", "Te", "Te", "Te", "Te", "Cd", "Cd", "Cd", "Te", "Te", "Te", "Te", "Cd", "Cd", "Cd", "Cd", "Te", "Te", "Te", "Te", "Cd", "Cd", "Cd", "Cd", "Te", "Te", "Te", "Te", "Cd", "Cd", "Cd", "Cd", "Te", "Te", "Te", "Te", "Cd", "Cd", "Cd", "Cd", "Te", "Te", "Te", "Te", "Cd", "Cd", "Cd", "Cd", "Te", "Te", "Te", "Te", "Cd", "Cd", "Te", "Cd", "Te", "Te", "Te", "Hf", "Hf", "Hf", "Hf", "Hf", "Hf", "Hf", "Hf", "Ge", "Ge", "Ge", "Hf", "Hf", "Ge", "Ge", "Ge", "Hf", "Hf", "Hf", "Hf", "Hf", "Hf", "Hf", "Hf", "Ge", "Ge", "Ge", "Hf", "Hf", "Ge", "Ge", "Ge", "Hf", "Hf", "Hf", "Hf", "Hf", "Hf", "Hf", "Hf"], "cartesian_positions_angstrom": [[5.639, 7.394, -14.838], [0.036, 3.714, -14.789], [5.374, 3.394, -14.431], [5.786, 0.733, -14.256], [2.678, 3.831, -14.252], [3.054, 1.105, -14.094], [2.78, 6.551, -13.881], [8.481, 0.888, -13.847], [1.128, 8.48, -13.332], [5.09, 5.455, -12.858], [7.44, 7.578, -12.857], [0.323, 5.443, -12.744], [7.404, 3.241, -12.688], [4.27, 8.395, -12.491], [1.056, 2.331, -12.471], [4.32, 2.29, -11.902], [6.502, 0.593, -11.258], [2.71, 4.532, -11.225], [2.321, 0.341, -10.74], [6.88, 5.542, -10.722], [0.142, 7.653, -10.53], [9.166, 3.85, -9.901], [4.675, 4.945, -8.509], [4.594, 2.295, -8.348], [4.684, 7.564, -8.129], [0.158, 6.362, -8.1], [9.185, 1.743, -8.158], [6.949, 2.326, -6.577], [7.059, 6.985, -6.583], [2.212, 2.322, -6.614], [2.412, 6.988, -6.51], [6.959, 4.639, -4.92], [6.959, 9.278, -4.92], [2.32, 4.639, -4.92], [2.32, 9.278, -4.92], [0.0, 0.0, -3.28], [0.0, 4.639, -3.28], [4.639, 0.0, -3.28], [4.639, 4.639, -3.28], [0.0, 2.32, -1.64], [0.0, 6.959, -1.64], [4.639, 2.32, -1.64], [4.639, 6.959, -1.64], [2.32, 6.959, 0.0], [2.32, 2.32, 0.0], [6.959, 6.959, 0.0], [6.959, 2.32, 0.0], [2.32, 9.278, 1.64], [2.32, 4.639, 1.64], [6.959, 9.278, 1.64], [6.959, 4.639, 1.64], [4.639, 4.639, 3.28], [4.639, 0.0, 3.28], [9.278, 4.639, 3.28], [9.278, 0.0, 3.28], [4.639, 6.959, 4.92], [4.639, 2.32, 4.92], [9.278, 6.959, 4.92], [9.278, 2.32, 4.92], [6.976, 2.496, 6.578], [6.96, 6.887, 6.585], [2.277, 2.306, 6.529], [2.289, 6.91, 6.591], [1.799, -0.004, 8.166], [7.427, 4.691, 8.262], [7.102, 0.062, 8.158], [2.822, 4.541, 8.208], [4.449, 0.115, 8.147], [5.247, 4.558, 10.002], [4.564, 7.385, 10.506], [1.398, 4.267, 10.564], [8.676, 2.037, 10.818], [4.394, 1.669, 11.277], [8.4, 7.099, 11.273], [6.614, 9.24, 11.864], [6.626, 3.212, 12.523], [0.549, 9.296, 12.542], [5.776, 6.113, 12.769], [3.505, 3.964, 12.848], [3.44, 8.413, 12.863], [1.317, 6.144, 12.925], [0.49, 3.168, 13.42], [8.066, 5.069, 13.922], [2.399, 1.471, 13.923], [7.832, 1.218, 14.126], [5.109, 1.568, 14.288], [8.182, 7.773, 14.299], [5.516, 8.165, 14.461], [5.24, 4.208, 14.869], [1.526, 7.912, 14.908], [3.554, 6.224, 15.284], [0.458, 5.397, 16.052], [2.738, 3.151, 16.026], [3.564, 0.093, 16.052], [6.697, 6.225, 16.054], [0.462, 0.928, 16.061], [7.518, 3.131, 16.053], [6.71, 0.103, 16.713], [8.669, 7.716, 17.223], [5.053, 2.069, 17.222], [4.75, 7.426, 17.59], [5.134, 4.718, 17.726], [2.042, 7.811, 17.724], [2.43, 5.098, 17.842], [7.78, 4.804, 18.225], [2.142, 1.182, 18.218], [0.467, 3.137, 18.716], [6.721, 2.343, 19.398], [8.935, 0.106, 19.385], [0.479, 6.286, 19.39], [3.637, 3.15, 19.394], [6.691, 7.124, 19.418], [4.462, 0.115, 19.404], [3.623, 6.293, 20.111]]}, "structure_relaxed_in_r2scan": {"lattice_angstrom": [[9.278, 0.0, 0.0], [0.0, 9.278, 0.0], [-3.666, 0.944, 35.395]], "species": ["Ge", "Ge", "Ge", "Hf", "Hf", "Ge", "Ge", "Ge", "Hf", "Hf", "Hf", "Hf", "Hf", "Hf", "Hf", "Hf", "Te", "Te", "Te", "Te", "Cd", "Cd", "Cd", "Te", "Te", "Te", "Te", "Cd", "Cd", "Cd", "Cd", "Te", "Te", "Te", "Te", "Cd", "Cd", "Cd", "Cd", "Te", "Te", "Te", "Te", "Cd", "Cd", "Cd", "Cd", "Te", "Te", "Te", "Te", "Cd", "Cd", "Cd", "Cd", "Te", "Te", "Te", "Te", "Cd", "Cd", "Cd", "Cd", "Te", "Te", "Te", "Te", "Cd", "Cd", "Te", "Cd", "Te", "Te", "Te", "Hf", "Hf", "Hf", "Hf", "Hf", "Hf", "Hf", "Hf", "Ge", "Ge", "Ge", "Hf", "Hf", "Ge", "Ge", "Ge", "Hf", "Hf", "Hf", "Hf", "Hf", "Hf", "Hf", "Hf", "Ge", "Ge", "Ge", "Hf", "Hf", "Ge", "Ge", "Ge", "Hf", "Hf", "Hf", "Hf", "Hf", "Hf", "Hf", "Hf"], "cartesian_positions_angstrom": [[5.638, 7.375, -14.855], [0.04, 3.688, -14.825], [5.372, 3.39, -14.474], [5.756, 0.718, -14.258], [2.669, 3.793, -14.242], [3.046, 1.093, -14.182], [2.767, 6.519, -13.896], [8.459, 0.851, -13.868], [1.15, 8.494, -13.337], [5.102, 5.423, -12.847], [7.418, 7.589, -12.838], [0.299, 5.42, -12.776], [7.373, 3.227, -12.7], [4.256, 8.364, -12.526], [1.025, 2.309, -12.498], [4.333, 2.323, -11.916], [6.493, 0.611, -11.257], [2.701, 4.543, -11.234], [2.35, 0.363, -10.8], [6.914, 5.554, -10.708], [0.136, 7.657, -10.54], [9.14, 3.763, -9.961], [4.688, 4.957, -8.537], [4.6, 2.295, -8.352], [4.687, 7.588, -8.135], [0.157, 6.358, -8.093], [9.204, 1.711, -8.134], [6.956, 2.329, -6.582], [7.05, 6.989, -6.593], [2.225, 2.327, -6.614], [2.416, 6.995, -6.525], [6.959, 4.639, -4.92], [6.959, 9.278, -4.92], [2.32, 4.639, -4.92], [2.32, 9.278, -4.92], [0.0, 0.0, -3.28], [0.0, 4.639, -3.28], [4.639, 0.0, -3.28], [4.639, 4.639, -3.28], [0.0, 2.32, -1.64], [0.0, 6.959, -1.64], [4.639, 2.32, -1.64], [4.639, 6.959, -1.64], [2.32, 6.959, 0.0], [2.32, 2.32, 0.0], [6.959, 6.959, 0.0], [6.959, 2.32, 0.0], [2.32, 9.278, 1.64], [2.32, 4.639, 1.64], [6.959, 9.278, 1.64], [6.959, 4.639, 1.64], [4.639, 4.639, 3.28], [4.639, 0.0, 3.28], [9.278, 4.639, 3.28], [9.278, 0.0, 3.28], [4.639, 6.959, 4.92], [4.639, 2.32, 4.92], [9.278, 6.959, 4.92], [9.278, 2.32, 4.92], [6.982, 2.492, 6.583], [6.958, 6.89, 6.603], [2.27, 2.315, 6.546], [2.285, 6.93, 6.592], [1.783, 0.003, 8.166], [7.41, 4.681, 8.257], [7.111, 0.07, 8.198], [2.812, 4.565, 8.218], [4.444, 0.131, 8.115], [5.242, 4.57, 10.071], [4.597, 7.428, 10.494], [1.393, 4.268, 10.574], [8.654, 2.021, 10.831], [4.332, 1.641, 11.32], [8.401, 7.064, 11.282], [6.644, 9.274, 11.715], [6.616, 3.228, 12.529], [0.569, 9.291, 12.544], [5.737, 6.116, 12.792], [3.505, 3.952, 12.913], [3.453, 8.395, 12.877], [1.287, 6.126, 12.936], [0.45, 3.12, 13.38], [8.065, 5.057, 13.936], [2.395, 1.472, 13.936], [7.832, 1.21, 14.177], [5.125, 1.569, 14.271], [8.188, 7.778, 14.272], [5.515, 8.161, 14.502], [5.251, 4.197, 14.904], [1.524, 7.898, 14.927], [3.552, 6.208, 15.28], [0.48, 5.388, 16.042], [2.747, 3.156, 16.023], [3.568, 0.101, 16.027], [6.719, 6.228, 16.033], [0.486, 0.916, 16.064], [7.524, 3.144, 16.068], [6.738, 0.122, 16.689], [8.696, 7.721, 17.202], [5.058, 2.084, 17.198], [4.781, 7.448, 17.566], [5.126, 4.74, 17.724], [2.078, 7.784, 17.717], [2.417, 5.077, 17.872], [7.777, 4.806, 18.23], [2.149, 1.16, 18.224], [0.466, 3.121, 18.714], [6.711, 2.344, 19.37], [8.948, 0.087, 19.376], [0.477, 6.297, 19.401], [3.648, 3.142, 19.406], [6.702, 7.122, 19.409], [4.473, 0.107, 19.407], [3.648, 6.304, 20.136]]}}], "notes_on_the_results": {"notes": ["in cell 1 the two interfaces together are rich in the semiconductor's anions, as the search could choose among a face's endings and add atoms; a real contact with fewer to draw on could have another barrier", "the search could add or remove atoms at the chemical potentials given, as if from a reservoir, and the interface energy includes what that gained; had the two crystals been their only source, with pure elements left over, the same cells would give 1.36 J/m², or less if those elements reacted in turn", "the calculated gap is 0.2 to 0.4 eV narrower than the measured one"]}, "run_times": ["structure search with the learned potential PET-MAD (114 atoms): 813 s on 16 vCPUs (AMD EPYC).", "r²SCAN relaxation in our DFT code (114 atoms): 197 s on 16 vCPUs (AMD EPYC).", "r²SCAN single point in our DFT code (114 atoms): 5,296 s on 16 vCPUs (Intel Xeon)."]}